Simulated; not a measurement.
{"formula": "RbCrP2SeS6", "space_group": "C2", "property": "orbital make-up of the electronic states", "method": {"name": "r²SCAN+rVV10, with Löwdin's projections of the states", "program": "our DFT code", "known_error": "In our tests on 61 crystals, our DFT code and VASP agreed within 0.05 eV on a centre and 1 point on a share nine times in ten, but another choice of orbitals often changes a share by 10 to 60% of itself, and typically moves a centre by 0.1 eV, or by 0.3 for an early metal's d and 0.7 for a metal's p."}, "notes": ["Our DFT code projects the states on free atoms' orbitals, made orthogonal by Löwdin's method, and our own script averages over energy, so counts and shares are approximate.", "A shell's centre is the mean energy of the middle 80% of its filled states, over all its element's atoms, and its marks are the means around their 10% and 90% points. Its count includes its share of the bonds, so a formally empty shell has one too.", "Energies are from the valence-band top, and states are counted down to −17 eV. A shell may have gaps between its marks, so its centre is a mean and needn't be a level. Weight in a distant band can pull a mark far out, and the centre too.", "The shares of the highest filled and the lowest empty state are means over any states that are degenerate with them. Those within 0.3 eV can differ, since a flatter band nearby can outweigh that state.", "The rest of the states lies in shells that aren't named, such as most elements' outer s, or in no orbital, as between the atoms. Most metals' empty p shells aren't projected on, so their neighbours' counts and shares take in part of that weight.", "These states are calculated without spin–orbit coupling, which would split Rb 4p and Se 4p.", "The remaining notes are on the crystal's structure and ground state.", "Without a U, the gap in r²SCAN+rVV10 of a compound with moments on an open d shell can be several times too narrow.", "r²SCAN+rVV10 can choose the wrong magnetic order, or give one to a crystal that really has none."], "structure": {"cell": {"a": 8.735, "b": 9.525, "c": 6.526, "beta": 97.03}, "sites": [["Rb", "2a", 0, 0, 0], ["Cr", "2b", 0, 0.6174, 0.5], ["P", "4c", 0.206, 0.2689, 0.5805], ["Se", "2b", 0, 0.122, 0.5], ["S", "4c", 0.1436, 0.444, 0.7221], ["S", "4c", 0.1556, 0.6465, 0.2207], ["S", "4c", 0.1787, 0.7893, 0.6683]], "relaxed_in": "r²SCAN+rVV10", "starting_structure": "a calculated one from the Open Quantum Materials Database"}, "values": {"filled_shells": {"Rb 4p": {"electrons_per_atom": 6.0, "centre_eV": -10.16, "lower_mark_eV": -10.2, "upper_mark_eV": -10.1}, "Cr 3d": {"electrons_per_atom": 4.7, "centre_eV": -1.79, "lower_mark_eV": -4.9, "upper_mark_eV": -0.2}, "P 3p": {"electrons_per_atom": 2.8, "centre_eV": null, "lower_mark_eV": null, "upper_mark_eV": -3.7}, "Se 4p": {"electrons_per_atom": 4.3, "centre_eV": -2.61, "lower_mark_eV": -6.7, "upper_mark_eV": -0.4}, "S 3p": {"electrons_per_atom": 4.6, "centre_eV": -2.43, "lower_mark_eV": -5.9, "upper_mark_eV": -0.5}}, "shares_within_0.3_eV_of_the_valence_band_top_percent": {"S 3p": 62, "Cr 3d": 25, "Se 4p": 10, "P 3p": 1, "the rest": 3}, "shares_within_0.3_eV_of_the_conduction_band_bottom_percent": {"Cr 3d": 50, "S 3p": 33, "P 3p": 4, "Se 4p": 1, "the rest": 11}, "shares_of_the_highest_filled_state_percent": {"S 3p": 55, "Cr 3d": 32, "Se 4p": 9, "the rest": 3}, "shares_of_the_lowest_empty_state_percent": {"Cr 3d": 52, "S 3p": 31, "P 3p": 5, "Se 4p": 1, "the rest": 11}}, "ground_state": {"method": "r²SCAN+rVV10", "program": "our DFT code", "energy_above_hull_meV_per_atom": 1, "magnetic_order": "antiferromagnetic"}, "notes_on_the_results": {"notes": ["Part of P 3p lies far down, among the s bands, which pull its lower mark down to −13.1 eV, and can pull its centre too, which comes out at −7.44 eV, so neither is given as a value.", "The highest energy at which Rb 4p holds most of the states is −10.06 eV, and the next band begins 1.05 eV above that."]}, "run_times": {"this_property": ["Our DFT code, r²SCAN+rVV10 single point with density of states (22 atoms, 4×4×4 k-mesh, 8×8×8 k-mesh for the density of states, spin-polarised): 2.6 min on 16 vCPUs (AMD EPYC)."]}}